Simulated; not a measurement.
{"formula": "NiGaGe", "space_group": "F-43m", "property": "plasma frequency and Fermi velocity", "method": {"name": "r²SCAN", "program": "The DFT code and BoltzTraP2 26.3.1", "known_error": "In our tests on 28 metals, its plasma frequencies missed the measured ones by 13% in the median and were mostly too high, most of all in the magnets Fe and FeSn, at 1.7 and 2.6 times the measured."}, "notes": ["BoltzTraP2 interpolated the bands from 165 irreducible k-points. The sums over the Fermi surface are at 300 K, without spin–orbit coupling. The plasma frequency is Drude's, unscreened. All electrons are taken to have one mean free path λ, which isn't calculated. Correlations that make electrons heavier are left out."], "values": {"plasma_frequency_eV": 7.46, "rms_fermi_velocity_1e5_m_per_s": 9.78, "resistivity_times_mean_free_path_1e-16_ohm_m2": 8.98}, "structure": {"cell": {"a": 5.624}, "sites": [["Ni", "4a", 0, 0, 0], ["Ga", "4c", 0.25, 0.25, 0.25], ["Ge", "4d", 0.75, 0.75, 0.75]], "relaxed_in": "r²SCAN", "starting_structure": "a calculated one from the Open Quantum Materials Database"}, "ground_state": {"method": "r²SCAN", "program": "dft", "energy_above_hull_meV_per_atom": 30, "magnetic_order": "none"}, "notes_on_the_results": {"notes": ["On their own k-mesh, these sums have 0.33 states per eV and atom at the Fermi level."]}, "run_times": {"this_property": ["r²SCAN single point with band energies, 3 runs (3 atoms, 1,024 k-points): from 6 s (bands at 72 k-points) to 15 s (bands at 320 k-points) on 4 vCPUs, summing to 29 s.", "BoltzTraP2, band interpolation and Boltzmann transport, 2 runs (3 atoms, 4 bands): 8 s (165 irreducible k-points) and 9 s (72 irreducible k-points) on 4 vCPUs (AMD EPYC).", "Together these used 3.1 vCPU-minutes."]}}